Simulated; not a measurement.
{"formula": "Cu2MgSiTe3S", "space_group": "Cm", "property": "point defect", "of": {"defect": "Li on Mg's site"}, "method": {"name": "HSE06 supercell at one k-point, with the atoms held where r²SCAN+rVV10 left them after a search in PBEsol, and corrected for its size", "program": "VASP 6.6.1, with our DFT code for the band gap and the permittivities, and pydefect 0.10.1 for the correction"}, "notes": ["Charges from +1 to −1 were calculated, in a supercell of 48 atoms whose images lie 10.9 Å apart. There, at one mean-value k-point, away from Γ, VASP relaxed eight defect structures with PBEsol, and then, with r²SCAN+rVV10, the best at each charge that the defect held. A relaxation stops, often at its first step in the second functional, once it is predicted to gain under 4 meV more in the first or 8 meV in the second, and that gain is counted. One that runs out of steps may have up to 50 meV left. The size correction (after Kumagai and Oba) uses a static permittivity of 9.8 to 10.7 by axis.", "Only the nearest neighbours are listed, so longer bonds may be left out.", "The remaining notes are on the crystal's structure and ground state.", "r²SCAN+rVV10 puts Cu's and Ag's filled d levels too high, so such a compound's gap is typically 0.6 to 1.1 eV too narrow, and can close."], "caution": "Some of these results are doubtful; see the notes after them.", "values": {"host_band_gap_eV": 1.72, "stable_charges": [0, -1], "transition_levels": [{"charges": "0/-1", "above_valence_band_eV": null, "below_conduction_band_eV": null}]}, "structure": {"cell": {"a": 8.384, "b": 8.391, "c": 6.968, "beta": 125.8}, "sites": [["Cu", "4b", 0, 0.225, 0], ["Mg", "2a", 0.4545, 0, 0.4455], ["Si", "2a", 0.0048, 0, 0.4664], ["Te", "2a", 0.6314, 0, 0.2041], ["Te", "4b", 0.1253, 0.2365, 0.7413], ["S", "2a", 0.0916, 0, 0.2256]], "relaxed_in": "r²SCAN+rVV10", "starting_structure": "a calculated one from the Open Quantum Materials Database"}, "ground_state": {"method": "r²SCAN+rVV10", "program": "our DFT code", "energy_above_hull_meV_per_atom": 87, "magnetic_order": "none"}, "notes_on_the_results": {"notes": ["VASP then ran HSE06 on two of the defect's structures and on the perfect cell, with the atoms held. Those are the states that were stable in r²SCAN or might become so, and the hybrid hasn't tested any other charge. The valence-band top is the perfect cell's highest level, moved by r²SCAN's step from its k-point to the true top, and the gap of 1.7 eV is HSE06's by our DFT code. These values leave out spin–orbit coupling, which narrows the ground state's gap by 0.08 eV.", "A carrier is widely spread in the hybrid. In so small a cell its exchange with itself and the size correction then make its level too deep, so that isn't settled. In our tests such acceptors came out 0.15 to 0.35 eV deeper than measured.", "As the Fermi level rises through the gap, the defect's charge goes from 0 to −1. (0/−1) isn't settled, and came out 0.09 eV above the valence-band top and 1.63 eV below the conduction-band bottom. No positive state was found to be stable in the gap.", "Counting from the valence-band top, the study from r²SCAN+rVV10's energies, in the same gap, has (0/−1) shallow, about 0.058 eV from the valence-band top by a hydrogen-like model.", "At a charge of −1, it has 1 S at 2.42 Å and 3 Te at 2.72 to 2.79 Å, where Mg had 1 S at 2.48 Å and 3 Te at 2.78 to 2.82 Å. At a charge of 0, with one unpaired electron, it has 1 S at 2.39 Å and 3 Te at 2.72 to 2.81 Å, where Mg had 1 S at 2.48 Å and 3 Te at 2.78 to 2.82 Å.", "At a charge of 0 a carrier has a wide orbital, which in so small a cell gains up to 0.11 eV too much by exchange with itself, so it may be bound that much less."], "on_the_method": {"known_error": "Only two deep acceptors' levels were checked, which were 0.06 and 0.13 eV deeper than measured."}}, "run_times": {"this_property": ["Our DFT code, r²SCAN single point, 2 runs (8 atoms): 10 s (60 k-points) and 24 s (200 k-points) on 4 vCPUs (AMD EPYC).", "Our DFT code, r²SCAN single point with band energies, 2 runs (8 atoms, 60 k-points): 10 s (bands at 21 k-points) and 30 s (bands at 106 k-points) on 4 vCPUs (AMD EPYC).", "Our DFT code, HSE06 single point with band energies (8 atoms, 75 k-points, bands at 5 k-points): 2.0 min on 16 vCPUs (AMD EPYC).", "Our DFT code, r²SCAN single point with band energies (8 atoms, 100 k-points, bands at 4 k-points): 13 s on 4 vCPUs (AMD EPYC).", "Our DFT code, r²SCAN DFPT Γ-point phonons, permittivity and Born charges with their ground state (8 atoms, 120 k-points, further k-points of its own for the field's response): 71 s on 16 vCPUs (AMD EPYC).", "pydefect, finite-size charge corrections, 8 runs: 2 to 3 s each on 4 vCPUs (AMD EPYC), summing to 19 s.", "Its runs, timed or not, include those on the perfect crystal, and the semilocal search for the defect's structures."]}}